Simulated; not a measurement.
{"formula": "ZnSiP2", "space_group": "I-42d", "property": "point defect", "of": {"defect": "P on Si's site"}, "method": {"name": "r²SCAN supercell at one k-point, searched from several starting structures in PBEsol, corrected for its size, and set against HSE06's band edges", "program": "VASP 6.6.1, with our DFT code for the band edges and the permittivity, and pydefect 0.10.1 for the correction", "known_error": "This sort of defect wasn't checked systematically, but donors' levels deeper than 0.1 eV were 0.4 eV from measured ones on average, and anion vacancies' 0.6 eV; formation energies were 0.5 eV off for Schottky and Frenkel pairs, nearly all in halides, and a like calculation of neutral oxygen vacancies was 0.8 eV off."}, "notes": ["Charges from +1 to −1 were calculated, in a supercell of 48 atoms whose images lie 10.0 Å apart. There, at one mean-value k-point, away from Γ, VASP relaxed nine defect structures with PBEsol, and then, with r²SCAN, the best at each charge that the defect held. A relaxation stops, often at its first step in the second functional, once it is predicted to gain under 4 meV more in the first or 8 meV in the second, and that gain is counted. One that runs out of steps may have up to 50 meV left. The size correction (after Kumagai and Oba) uses a static permittivity of 11.2 to 11.3 by axis.", "Only the nearest neighbours are listed, so longer bonds may be left out.", "The remaining notes are on the crystal's structure and ground state.", "The gap in r²SCAN is typically 20 to 30% too narrow, by our tests."], "structure": {"cell": {"a": 5.378, "c": 10.466}, "sites": [["Zn", "4a", 0, 0, 0], ["Si", "4b", 0, 0, 0.5], ["P", "8d", 0.2668, 0.25, 0.125]], "relaxed_in": "r²SCAN", "starting_structure": "a calculated one from the Open Quantum Materials Database"}, "values": {"host_band_gap_eV": 1.99, "stable_charges": [1, 0], "transition_levels": [{"charges": "+1/0", "above_valence_band_eV": 1.72, "below_conduction_band_eV": 0.27}], "formation_energy_with_fermi_level_at_valence_band_top_eV": {"+1": -0.34, "0": 1.37, "-1": 3.4}, "formation_energy_with_fermi_level_in_mid_gap_eV": 0.65, "growth_for_these_energies": {"favours_the_defect": "most", "chemical_potentials_from_elements_at_0_K_eV": {"P": 0.0, "Si": -0.62}, "in_equilibrium_with": ["elemental P", "solid ZnP₂ from the Materials Project"]}, "opposite_growth": {"chemical_potentials_from_elements_at_0_K_eV": {"P": -0.81, "Si": 0.0}, "in_equilibrium_with": ["elemental Si", "elemental Zn"], "adds_to_formation_energy_eV": 1.43}, "unpaired_electrons": {"+1": 0, "0": 1}, "capture_of_a_carrier": {"charge_before": 0, "captures": "hole", "zero_phonon_line_eV": 1.72, "relaxation_energy_eV": 0.22, "mean_phonon_energy_meV": 38, "huang_rhys_factor": 5.9, "classical_barrier_to_nonradiative_capture_eV": 2.53, "emission_peak_if_radiative_eV": 1.5, "emission_width_at_300_K_eV": 0.27}}, "ground_state": {"method": "r²SCAN", "program": "our DFT code", "energy_above_hull_meV_per_atom": 0, "magnetic_order": "none"}, "notes_on_the_results": {"notes": ["Aligned by the mean electrostatic potential, HSE06's valence-band top lies 0.33 eV below r²SCAN's, and its conduction-band bottom 0.10 eV above r²SCAN's, whose gap is 1.57 eV with the supercell's settings. Unless it is said below, a deep level stays put while those edges move, so its depth changes by that edge's shift.", "No negative state was found to be stable in the gap (though the crossing (0/−1) lies only 0.04 eV inside the conduction band).", "At a charge of +1, it has 4 P at 2.22 Å, where Si had 4 P at 2.26 Å. At a charge of 0, with one unpaired electron and 64% of the atoms' spin on three P, it has 4 P at 2.24 to 2.33 Å, where Si had 4 P at 2.26 Å.", "At a charge of 0 the defect can capture a hole from the valence-band top, which frees 1.72 eV. The atoms then move, by 1.8 amu^½ Å in mass-weighted distance, and give 0.22 eV to phonons, so the emission peaks at 1.50 eV. Of that relaxation, 0.03 eV is the correction for the cell's size, mostly for the ions' polarisation beyond it. The motion and its forces are only those within the cell. By the forces that set off that motion, the phonons' mean energy is 38 meV, and so the Huang–Rhys factor is 5.9. That makes the band 0.22 eV wide at half its height in the cold, and 0.27 eV at 300 K. The two states' parabolas cross 2.5 eV up, which is the classical barrier to capture without light. Any error in HSE06's gap passes into these energies. Stiff modes rule the phonons' mean energy, so the Huang–Rhys factor is a lower bound. In our tests in GaN, this method's emission peaks were 0.15 to 0.9 eV too low.", "With the Fermi level less than 0.34 eV above the valence-band top its energy is below zero, so it would form until it had pushed the Fermi level back."]}, "run_times": {"this_property": ["Our DFT code, r²SCAN single point (8 atoms, 75 k-points): 4 s on 4 vCPUs (AMD EPYC).", "Our DFT code, HSE06 single point with band energies (8 atoms, 75 k-points, bands at 2 k-points): 25 s on 16 vCPUs (AMD EPYC).", "Our DFT code, r²SCAN single point with band energies (8 atoms, 147 k-points, bands at 4 k-points): 4 s on 4 vCPUs (AMD EPYC).", "Our DFT code, r²SCAN DFPT Γ-point phonons, permittivity and Born charges with their ground state (8 atoms, 5×5×5 k-mesh, further k-points of its own for the field's response): 18 s on 16 vCPUs (AMD EPYC).", "pydefect, finite-size charge corrections, 10 runs: 1 to 3 s each on 4 vCPUs (AMD EPYC), summing to 24 s.", "Its runs, timed or not, include those on the perfect crystal, and any on an element, but not those behind its hull of competing phases."]}}